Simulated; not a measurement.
{"formula": "ZnCrAs2O7", "space_group": "P2_1/c", "property": "refractive index and optical absorption", "method": {"name": "r²SCAN+U by independent particles, moved to HSE06's gap, without excitons, local fields, phonons or spin–orbit coupling", "program": "dft", "known_error": "We have no test on magnets, and in our tests on 54 other crystals with direct gaps over 1.2 eV, it missed the refractive index measured below the gap by 3% on average."}, "notes": ["The onsets share the error of HSE06's gap. In our tests on 44 magnetic insulators of 3d metals, HSE06 missed the measured gap, mostly an edge of absorption, by 0.7 eV on average, and was usually too wide.", "The remaining notes are on the crystal's structure and ground state.", "In our tests on oxides, the gap in r²SCAN with a U missed measured ones by 0.5 eV on average, and was about as often too wide as too narrow.", "r²SCAN+U can choose the wrong magnetic order, or give one to a crystal that really has none."], "caution": "Some of these results are doubtful; see the notes after them.", "values": {"refractive_index_at_long_wavelengths": 1.83, "electronic_permittivity": 3.36, "refractive_index_at_589_nm": 1.88, "refractive_index_at_589_nm_by_polarisation": {"nearly perpendicular to the bc plane": 1.86, "at 6° from c": 1.87, "along b": 1.9}, "birefringence_at_long_wavelengths": 0.048, "birefringence_at_589_nm": 0.037, "abbe_number": null, "onset_of_direct_absorption_at_1_per_μm_eV": 2.94, "onset_above_band_gap_eV": 0.79, "onset_of_direct_absorption_at_10_per_μm_eV": 5.9, "direct_absorption_at_589_nm_per_μm": 0, "efficiency_of_an_ideal_solar_cell_0.5_μm_thick_by_direct_absorption_percent": 7.1}, "structure": {"cell": {"a": 7.229, "b": 8.554, "c": 9.603, "beta": 113.38}, "sites": [["Zn", "4e", 0.2326, 0.0648, 0.1108], ["Cr", "4e", 0.2884, 0.061, 0.6549], ["As", "4e", 0.0454, 0.7328, 0.7336], ["As", "4e", 0.463, 0.7313, 0.0321], ["O", "4e", 0.0118, 0.5897, 0.6064], ["O", "4e", 0.1463, 0.2442, 0.7085], ["O", "4e", 0.0995, 0.5964, 0.18], ["O", "4e", 0.239, 0.6593, 0.8953], ["O", "4e", 0.3714, 0.2431, 0.5511], ["O", "4e", 0.4336, 0.5982, 0.604], ["O", "4e", 0.4902, 0.0825, 0.3443]], "relaxed_in": "r²SCAN+U (U = 1 eV on Cr)", "starting_structure": "a calculated one from the Materials Project"}, "ground_state": {"method": "r²SCAN+U", "program": "dft", "energy_above_hull_meV_per_atom": 123, "magnetic_order": "antiferromagnetic", "kind_of_order_is_decided_in_this_method": false}, "notes_on_the_results": {"notes": ["Every transition is moved up by 1.23 eV, which makes the least direct gap 2.22 eV, as in HSE06. The band gap in HSE06 is 2.14 eV, and without phonons nothing is absorbed between the two.", "The transition across r²SCAN+U's least direct gap, at Γ, is weak: its Kane energy 2|p|²/m is 0.01 eV, as a mean over polarisations. That is summed over the 2 transitions within about 0.03 eV of the lowest. No transition at that point up to 3.0 eV higher has a mean Kane energy of 1 eV.", "Direct absorption that is under 1 per μm, but can still matter in a thick piece, begins at the least direct gap of 2.22 eV.", "Some polarisation reaches 1 per μm at 2.51 eV, and at 3.56 eV all of them do, a spread of 1.06 eV. The first polarisation lies at 44° from c and the last at 22° from a, 89° apart.", "Up to 9 eV, the mean ε₂, smoothed by 0.1 eV, has peaks of 0.44 at 4.2 eV and 2.7 at 7.8 eV.", "The mean index rises by 0.0362 from 656 to 486 nm, for an Abbe number of 24.2, which doesn't count, since the crystal absorbs at or near those wavelengths.", "Sunlight (AM1.5G) offers 11.6 mA/cm² above the band gap of 2.14 eV, of which a film 500 nm thick on a mirror, with no reflection at its front, absorbs 4.3 by direct transitions. With only the radiative loss of a perfect absorber with that gap, a film's efficiency would be 7.1%. That is as uncertain as the absorption near the edge.", "The shift exceeds the gap that it corrects, so the strength of the absorption near the edge is uncertain. Where that absorption is strong, the index is uncertain too, even at long wavelengths. In a magnet one shift for all transitions is crude, and those within an ion's own shell, which colour many such crystals, are missing.", "The remaining notes are on the crystal's structure and ground state.", "The crystal's relaxation moved far from the starting structure.", "The magnetic order is undecided, since the lowest states are too close to rank with confidence.", "The gap depends on the order: in r²SCAN+U and on the same k-points, another state, with a net moment of 4.0 μB per formula unit, has a gap that is 0.06 eV narrower."]}, "run_times": {"this_property": ["HSE06 single point with band energies (44 atoms, 20 k-points, bands at 6 k-points, spin-polarised): 2.2 min on 32 vCPUs (Intel Xeon).", "r²SCAN+U single point with independent-particle optics (44 atoms, 72 k-points, 36-point k-mesh for the optics, 338 bands, k·p interpolation between the k-points, spin-polarised): 3.9 min on 16 vCPUs (Intel Xeon).", "r²SCAN+U single point with independent-particle optics (44 atoms, 72 k-points, 1 k-point for the optics, 75 empty bands, spin-polarised): 4.3 min on 16 vCPUs (Intel Xeon).", "Together these used 3.4 vCPU-hours."]}}